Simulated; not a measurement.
{"fragment": "NH2", "formula": "H2N", "covered_by": "Me-amd*, 3 in the cell, or 1.9 a nm²", "abbreviations": {"Me-amd": "N,N'-dimethylacetamidinate, C4H9N2"}, "face": "Ru(0001)", "about": "Part of a network of reactions for the thermal atomic layer deposition of Ru on itself. The slab was cut from the crystal at rev-vdW-DF2's lattice (a = 2.711, c = 4.276 Å), and is 6.4 Å thick, with its lowest 50% of atoms held. In rev-vdW-DF2's tests of this slab with Cl, CO and an adatom, a finer k-mesh than the energies' moved an energy of adsorption by up to 0.01 eV (0.5%), a wider cell (where the site was the same) by 0.01 eV (0.6%), and more held layers by 0.07 eV (3.3%), where the percentages are of those energies' mean size.", "method": "Plane-wave PAW DFT in our DFT code. rev-vdW-DF2 made the structures and vibrations, from starts that learned potentials proposed, and r²SCAN+rVV10, optB88-vdW and RPBE are single points on those structures. optB88-vdW is close kin to rev-vdW-DF2, so their agreement shows little. RPBE has no dispersion, so it binds large fragments too weakly, to the slab and to each other. A star marks what is adsorbed. Energies are electronic, with no zero-point energy unless they say so. PET-MAD ran with D3 dispersion. The slab is Ru100, with its lowest 50 atoms held, in a cell of 1.59 nm² by 25 Å, with a dipole correction. Its k-mesh is 2×2 shifted for structures and 3×3 shifted for energies, which are extrapolated from a Gaussian smearing of 0.2 eV. Each energy had a search for lower electronic states. rev-vdW-DF2's also tested for a magnet, and the other methods have spin only where it found one. In a bond or a structure the slab's atoms are marked (s) and the layer's (l), and z is from the slab's highest atom under the layer alone. Atoms count as bonded within 1.22 times the sum of their covalent radii plus 0.1 Å, and hollows of different stacking aren't told apart. Wavenumbers are with the slab held still, so by the reduced mass the stretch of a bond to one of its atoms is too low, by up to about half where that atom is much the lighter. The layer is held still too, so the stretch of a heavy atom's bond to one of its light atoms can be several times too low. The layer's copies are spectators, and whatever the equation names is added to them. Every structure has that same count, which stay whole on the slab but are arranged anew, and its energy is taken against the layer alone, as its own search arranged it, which needn't be the lowest way. What is added can squeeze the spectators into the rest of a small cell, which can cost more than on a wide face at this coverage. Only a metal atom that is added, bare or in a complex, may bond to spectators, and not if one of its ligands is their like. Any other bond to one counts as another species, and so as another step. Whether such a layer would form, or last at a process's temperature, isn't tested here.", "the_layer_alone_in_rev-vdW-DF2": {"copies_by_their_bonds": {"N to 1 Ru; N to 2 Ru": 2, "N to 1 Ru (×2)": 1}}, "known_errors": ["Against 9 binding energies of H, O and small molecules on Ru, Rh and Ir, derived from measurements, the mean absolute error was 0.33 eV (29% of the mean size) in rev-vdW-DF2, 0.49 (43%) in r²SCAN+rVV10, 0.33 (29%) in optB88-vdW and 0.29 (25%) in RPBE. In rev-vdW-DF2, all of them were too strong. RPBE's error is mostly that of NH₃ and two alkanes, which it binds too weakly or not at all. In rev-vdW-DF2, 7 differences between them of over 0.2 eV (0.61 on average) were 25% off, and 100% had the right sign. So rev-vdW-DF2 missed our pass mark (0.2 eV and 25%, with differences under 50% off and 85% right in sign). Trends between faces are barely tested. No measured case had a halogen, a precursor or a large ligand, or was on Mo or a compound.", "That check is of clean faces. Among spectators only two values were checked, water's binding among O on Ru and CO's barrier to burning among O on Rh (with 0.44 of a layer, against the measured 0.5), and the mean absolute error was 0.18 eV (20% of the mean size) in rev-vdW-DF2, 0.33 (37%) in r²SCAN+rVV10, 0.18 (21%) in optB88-vdW and 0.27 (30%) in RPBE. These are too few for a pass.", "A lower arrangement may exist. A fragment that is no step's reactant has seldom had such a start.", "Of 161 random states and tops on covered faces, a search twice as long from another seed found one lower by over 0.1 eV for 29 (18%), by 1.12 eV at most, and only a higher one for 25. It found one for 1 of the 2 that had none.", "In 14 random cases with no spin in the narrower cells, VASP's r²SCAN+rVV10 gave the saddles' heights over their two ends within 0.008 eV of this program's on average (1.0% of their mean size), and 0.04 eV at worst."], "search": "The learned potential PET-MAD relaxed 73 starts, and then 32 changes to the lowest. Some were set aside, as a spectator broke up (14 starts). Another learned potential relaxed the lowest again. DFT relaxed 4 of the proposed structures.", "reaction": "NH3(g) → NH2* + 0.5 H2(g)", "its_energy_eV": {"covered": {"rev-vdW-DF2": -0.52, "r²SCAN+rVV10": -0.56, "optB88-vdW": -0.59, "RPBE": -0.06, "range": "0.53 eV, 123% of their mean size (0.07 eV without RPBE)", "signs": "agree"}, "clean": {"rev-vdW-DF2": -0.75, "r²SCAN+rVV10": -0.81, "optB88-vdW": -0.73, "RPBE": -0.18}}, "rise_from_the_clean_face_eV": {"rev-vdW-DF2": 0.22, "r²SCAN+rVV10": 0.26, "optB88-vdW": 0.15, "RPBE": 0.12, "range": "0.14 eV, 75% of their mean size (0.11 eV without RPBE)", "signs": "agree"}, "in_rev-vdW-DF2": {"bonded": "N to 2 Ru", "bonded_on_the_clean_face": "N to 2 Ru", "bonds_to_the_slab_Å": {"N1–Ru(s)": [2.12, 2.12]}, "own_bonds_Å": {"N1–H2": 1.03, "N1–H3": 1.02}, "bader_charge_e": -0.38, "bader_charges_e": {"N1": -1.06, "H2": 0.34, "H3": 0.34}, "work_function_eV": {"the_layer_alone": 3.1, "with_it": 3.08}, "wavenumbers_cm-1": "152 288 463 587 611 653 1482 3299 3391", "to_the_nearest_spectators_Å": ["H3–H(l) 2.91", "H2–N(l) 3.13", "H3–H(l) 3.61"], "structure_Å": "N1 0.00 0.00 1.65; H2 -0.73 0.43 2.23; H3 0.69 -0.43 2.27; Ru(s) -0.60 -1.20 0.00; Ru(s) 0.73 1.06 -0.03; H(l) 2.20 -2.69 3.32; N(l) -0.80 3.55 2.07; H(l) 4.12 -0.21 3.38"}, "notes": ["Some of the clean face's values are from a cell of another width."], "run_times": ["a search for a fragment's layers with the learned potential PET-MAD (220 atoms): 5,787 s on 16 vCPUs (AMD EPYC).", "anneals by molecular dynamics, and relaxations with a learned potential, and not DFT (145 atoms): 132 s on one shared H100.", "relaxations with a learned potential, and not DFT, 2 runs (145 to 148 atoms): 2 s each on one shared H100.", "rev-vdW-DF2 relaxation of a slab in our DFT code, 8 runs (145 to 148 atoms): 208 to 1,831 s each on 16 vCPUs (AMD EPYC, Intel Xeon).", "rev-vdW-DF2 single point on a slab in our DFT code, with a search for lower electronic states, 3 runs (145 to 148 atoms): 79 to 2,298 s each on 16 vCPUs (AMD EPYC, Intel Xeon).", "a search for a fragment's poses with the learned potential PET-MAD (103 atoms): 117 s on 16 vCPUs (Intel Xeon).", "a search for a fragment's poses among spectators with the learned potential PET-MAD (148 atoms): 607 s on 16 vCPUs (Intel Xeon).", "r²SCAN+rVV10 single point on a slab in our DFT code, with a search for lower electronic states, 2 runs (145 to 148 atoms): 352 to 550 s each on 16 vCPUs (AMD EPYC, Intel Xeon).", "optB88-vdW single point on a slab in our DFT code, with a search for lower electronic states, 2 runs (145 to 148 atoms): 139 to 148 s each on 16 vCPUs (AMD EPYC).", "RPBE single point on a slab in our DFT code, with a search for lower electronic states, 2 runs (145 to 148 atoms): 77 to 143 s each on 16 vCPUs (AMD EPYC, Intel Xeon).", "rev-vdW-DF2 force constants of an adsorbate by finite differences in our DFT code (148 atoms): 1,470 s on 16 vCPUs (Intel Xeon)."]}